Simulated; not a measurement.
{"formula": "Zr6CN2", "space_group": "P-31m", "property": "electron–phonon coupling and superconductivity", "method": {"name": "An attempt at harmonic phonons and their coupling to the electrons by linear response in r²SCAN, without spin–orbit coupling", "program": "dft", "known_error": "In our tests, several metals that have been made had an imaginary phonon in PBEsol, and of the 48 that didn't, three had one in r²SCAN."}, "notes": ["The run wasn't on the structure given, but on the one to which it relaxes again in r²SCAN without moments."], "caution": "The crystal's structure or ground state is in some doubt; see the notes after the results.", "values": {"electron_phonon_coupling_lambda": null, "superconducting_temperature_K": null}, "structure": {"cell": {"a": 5.704, "c": 5.323}, "sites": [["Zr", "6k", 0.3351, 0, 0.2391], ["C", "1a", 0, 0, 0], ["N", "2c", "1/3", "2/3", 0]], "relaxed_in": "r²SCAN", "starting_structure": "a calculated one from the Alexandria database"}, "ground_state": {"method": "r²SCAN", "program": "dft", "energy_above_hull_meV_per_atom": 41, "magnetic_order": "ferromagnetic", "kind_of_order_is_decided_in_this_method": false}, "notes_on_the_results": {"notes": ["No value is given. The ground state has moments, which a run in PBEsol didn't keep, and this calculation is of the crystal without them.", "In r²SCAN it has an imaginary harmonic phonon, of 0.5i meV at q = (0, 0, 0.33) in the reciprocal axes of the cell that is given, which is small enough to be an error of the meshes or the functional. Over the two modes of that frequency, Zr has 66% of the atoms' mean square displacement, N 22% and C 12%. That displacement is 100% in the plane of a and b. Zr moves almost rigidly with its nearest neighbours (N and C). The interpolated phonons have a larger imaginary one, of 1.7i meV, which may be a real instability or the interpolation's fault. There were 2 runs, in which the phonons' mesh, the k-points and the Fermi surface's mesh stood for supercells of the following widths. At 11, 34 and 91 Å, a calculated phonon was imaginary, at 0.5i meV. At 11, 46 and 91 Å, the same happened.", "The remaining notes are on the crystal's structure and ground state.", "The magnetic order is undecided, since a rougher run with opposed spins, which are slight within the atomic spheres, ended near or below parallel spins and wasn't followed up. DFT often gives a metal weak moments that the real one lacks, so this one's may not be real."]}, "run_times": {"this_property": ["r²SCAN single point, 2 runs (9 atoms): 6 s (80 k-points) and 15 s (768 k-points) on 4 vCPUs (AMD EPYC).", "r²SCAN relaxation (9 atoms, 7×7×7 k-mesh, 5 steps): 8 s on 16 vCPUs (AMD EPYC).", "r²SCAN DFPT electron–phonon coupling with its ground state, Boltzmann resistivity and Eliashberg equations, completed despite an imaginary phonon, 2 runs (9 atoms, 12-point q-mesh, 6,144-point fine k- and q-mesh): 9.9 min (768 k-points) and 12 min (324 k-points) on 60 vCPUs (Intel Xeon).", "Together these used 22 vCPU-hours."]}}